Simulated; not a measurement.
{"formula": "Ru2Si3", "space_group": "Pbcn", "property": "point defect", "of": {"defect": "Ga on Si's site", "site": ["Si", "8d", 0.1328, 0.3972, 0.3964]}, "method": {"name": "HSE06 supercell at one k-point, with the atoms relaxed from where r²SCAN left them after a search in PBEsol, and corrected for its size, with r²SCAN's changes of energy in a larger supercell of 160 atoms", "program": "VASP 6.6.1, with our DFT code for the band gap and the permittivities, and pydefect 0.10.1 for the correction", "known_error": "Only two deep acceptors' levels were checked, which were 0.06 and 0.13 eV deeper than measured; those tests had no larger supercell and no relaxation in the hybrid."}, "notes": ["This method can miss carriers that trap themselves on low-spin Co in its oxides, so it may miss one on Ru here, and a shallow level may in truth be deep.", "Only the nearest neighbours are listed, so longer bonds may be left out. An element's sites are numbered in the order in which the structure lists them.", "A shallow level's depth isn't the hybrid's own, since the model takes its mass and permittivity from the study in r²SCAN.", "The remaining notes are on the crystal's structure and ground state.", "In an intermetallic compound, boride, carbide or silicide of a transition metal, the gap in r²SCAN can be too wide as well as too narrow."], "caution": "Some of these results are doubtful; see the notes after them.", "values": {"host_band_gap_eV": 1.09, "stable_charges": [0, -1], "transition_levels": [{"charges": "0/-1", "above_valence_band_eV": 0.0, "below_conduction_band_eV": 1.09, "kind": "shallow acceptor"}]}, "structure": {"cell": {"a": 11.084, "b": 8.946, "c": 5.536}, "sites": [["Ru", "4c", 0, 0.0399, 0.25], ["Ru", "4c", 0, 0.5761, 0.25], ["Ru", "8d", 0.2456, 0.1877, 0.2372], ["Si", "8d", 0.0739, 0.2062, 0.9428], ["Si", "8d", 0.1328, 0.3972, 0.3964], ["Si", "8d", 0.1792, 0.0631, 0.5869]], "relaxed_in": "r²SCAN", "starting_structure": "a calculated one from the Materials Project"}, "ground_state": {"method": "r²SCAN", "program": "our DFT code", "energy_above_hull_meV_per_atom": 0, "magnetic_order": "none"}, "notes_on_the_results": {"notes": ["Charges from +1 to −1 were calculated, in a supercell of 80 atoms whose images lie 10.5 Å apart. There, at one mean-value k-point, away from Γ, VASP relaxed 38 defect structures with PBEsol, and then, with r²SCAN, the best at each charge that the defect held. A relaxation stops, often at its first step in the second functional, once it is predicted to gain under 4 meV more in the first or 8 meV in the second, and that gain is counted. One that runs out of steps may have up to 50 meV left. The size correction (after Kumagai and Oba) uses a static permittivity of 45 to 81 by axis. Each of three sites of Si had its own search through the charges. The numbers here are for the site Si2, on which the defect costs least in r²SCAN, to within 0.05 eV, at a charge of −1.", "VASP then relaxed the perfect cell and two of the defect's structures in HSE06, on the same lattice. The perfect cell's atoms moved by up to 0.02 Å, which gained 0.05 eV, and the defect's structures were given the same moves beforehand. The valence-band top is the perfect cell's highest level, moved by r²SCAN's step from its k-point to the true top, and the gap of 1.1 eV is HSE06's by our DFT code.", "With r²SCAN, VASP also relaxed the states that are stable or nearly so in a larger supercell, of 160 atoms whose images lie 14.2 Å apart, and corrected them likewise. That changed their energies by 0.00 eV at −1. HSE06 wasn't run in that cell, and its energies at those charges are given the same changes.", "As the Fermi level rises through the gap, the defect's charge goes from 0 to −1. (0/−1) is shallow: no deeper state of its hole was found, and a hydrogen-like model with a calculated band mass of 0.3 free-electron masses binds it by under 0.01 eV. No positive state was found to be stable in the gap.", "Counting from the valence-band top, the study from r²SCAN's energies, in the same gap, has (0/−1) shallow, under 0.01 eV from the valence-band top by a hydrogen-like model.", "At a charge of −1, it has 4 Ru at 2.40 to 2.55 Å and 3 Si at 2.74 to 2.90 Å, where Si had 4 Ru at 2.32 to 2.45 Å and 3 Si at 2.74 to 2.96 Å.", "In HSE06 some of the charge is in a band at a charge of 0, so that state is left out.", "The defect's own relaxation in HSE06 gained 0.01 eV at −1.", "The levels on the other sites are only for information, and are from r²SCAN's energies in the first supercell, counted from HSE06's valence-band top. On Si3 it costs 0.11 eV more in mid-gap, and has (0/−1) shallow, under 0.01 eV from the valence-band top by a hydrogen-like model. On Si1 it costs 0.17 eV more in mid-gap, and has (0/−1) shallow, under 0.01 eV from the valence-band top by a hydrogen-like model.", "These further numbers aren't settled. A state at a charge of 0 isn't counted, since some of the charge is in a band. If it is counted, then by HSE06's own states, at 0 and −1, (0/−1) lies 0.23 eV inside the valence band. The energy of so spread a hole depends on the cell. At its one k-point, the perfect crystal's highest filled level lies 0.44 eV below the valence-band top, and the hole gains up to 0.12 eV by exchange with itself.", "The remaining notes are on the crystal's structure and ground state.", "Learned potentials relaxed some other structures of this formula and put them higher, and DFT didn't calculate them, so one may still be lower."]}, "run_times": {"this_property": ["Our DFT code, r²SCAN single point (40 atoms, 16 k-points): 28 s on 4 vCPUs (AMD EPYC).", "Our DFT code, HSE06 single point with band energies (40 atoms, 45 k-points, bands at 4 k-points): 5.8 min on 32 vCPUs (AMD EPYC).", "Our DFT code, r²SCAN single point with band energies (40 atoms, 32 k-points, bands at 4 k-points): 14 s on 16 vCPUs (AMD EPYC).", "Our DFT code, r²SCAN DFPT Γ-point phonons, permittivity and Born charges with their ground state (40 atoms, 90 k-points, further k-points of its own for the field's response): 9.1 min on 16 vCPUs (AMD EPYC).", "pydefect, finite-size charge corrections, 38 runs: 2 to 3 s each on 4 vCPUs, summing to 88 s.", "Its runs, timed or not, include those on the perfect crystal, and the semilocal search for the defect's structures."]}}